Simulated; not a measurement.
{"formula": "Nb4AuSnC2", "space_group": "P-6m2", "property": "Bader charges", "method": {"name": "r²SCAN, with Bader's analysis of the density", "program": "our DFT code", "known_error": "In our tests on over 100 crystals, our DFT code's and VASP's mean charges of an element differed by 0.01 e in the median, and by about 0.3 e at most, in perchlorates, where our DFT code's match a calculation with all the electrons."}, "notes": ["Sites are numbered by element in the order of the structure's list, and are given only where an element's atoms differ by 0.05 e or more.", "A Bader charge is not an oxidation state: in a salt it's usually smaller, and in an alloy it also counts how the atoms share the space.", "Our own script averages the atoms' charges, and gives any maximum of the density on a bond between two like atoms of a non-metal or metalloid to those atoms.", "Electrons between the atoms, as in an electride, count as an atom's unless the density has a maximum there.", "The values leave out spin–orbit coupling."], "structure": {"cell": {"a": 3.218, "c": 13.768}, "sites": [["Nb", "2g", 0, 0, 0.3298], ["Nb", "2h", "1/3", "2/3", 0.1614], ["Au", "1a", 0, 0, 0], ["Sn", "1d", "1/3", "2/3", 0.5], ["C", "2i", "2/3", "1/3", 0.2437]], "relaxed_in": "r²SCAN", "starting_structure": "a calculated one from the Open Quantum Materials Database"}, "values": {"mean_charges_e": {"Nb": 1.38, "Au": -1.09, "Sn": -0.64, "C": -1.9}, "charges_of_unlike_sites_e": {"Nb1": 1.23, "Nb2": 1.53}, "mean_basin_volumes_Å3": {"Nb": 13.4, "Au": 23.2, "Sn": 23.9, "C": 11.4}}, "ground_state": {"method": "r²SCAN", "program": "our DFT code", "energy_above_hull_meV_per_atom": 3, "magnetic_order": "none"}, "run_times": {"this_property": ["Our DFT code, r²SCAN single point with Bader charges (8 atoms, 900 k-points): 28 s on 4 vCPUs (AMD EPYC)."]}}